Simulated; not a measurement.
{"formula": "Cu2(OH)3Cl", "space_group": "C2/m", "property": "orbital make-up of the electronic states", "method": {"name": "r²SCAN+U (U = 3 eV on Cu), with Löwdin's projections of the states", "program": "our DFT code", "known_error": "In our tests on eleven compounds of Cr to Ni, VASP's U, which acts on other orbitals than our DFT code's, gave the d states 1 to 9 points more of the valence edge, in one made the lowest empty state another band's, and moved the d states' centre up by up to 0.4 eV and the anion's p down by up to 0.6 in the five where those were compared, while another choice of orbitals often changes a share by 10 to 60% of itself."}, "notes": ["Our DFT code projects the states on free atoms' orbitals, made orthogonal by Löwdin's method, and our own script averages over energy, so counts and shares are approximate.", "A shell's centre is the mean energy of the middle 80% of its filled states, over all its element's atoms, and its marks are the means around their 10% and 90% points. Its count includes its share of the bonds, so a formally empty shell has one too.", "What a shell has below the lowest energy that is counted, as in the 2s bands of N, O and F, is left out, so its count can be short.", "Energies are from the valence-band top, and states are counted down to −12 eV. A shell may have gaps between its marks, so its centre is a mean and needn't be a level. Weight in a distant band can pull a mark far out, and the centre too.", "The U lowers the filled states of the shell that it acts on and raises the empty ones, so these figures depend on its size.", "The shares of the highest filled and the lowest empty state are means over any states that are degenerate with them. Those within 0.3 eV can differ, since a flatter band nearby can outweigh that state.", "The rest of the states lies in shells that aren't named, such as most elements' outer s, or in no orbital, as between the atoms. Most metals' empty p shells aren't projected on, so their neighbours' counts and shares take in part of that weight.", "The remaining notes are on the crystal's structure and ground state.", "A measured crystal that otherwise matches it is reported with a distortion to a lower symmetry, which the calculated one lacks.", "In our tests on ten oxides and oxychlorides of divalent Cu, the gap in r²SCAN with a U missed measured ones by 0.4 eV on average, and was from 1.0 too narrow to 0.4 too wide.", "r²SCAN+U can choose the wrong magnetic order, or give one to a crystal that really has none."], "caution": "The crystal's structure or ground state is in some doubt; see the notes after the results.", "values": {"filled_shells": {"Cu 3d": {"electrons_per_atom": 9.2, "centre_eV": -3.66, "lower_mark_eV": -5.9, "upper_mark_eV": -1.8}, "O 2p": {"electrons_per_atom": 5.1, "centre_eV": -4.14, "lower_mark_eV": -7.4, "upper_mark_eV": -1.2}, "H 1s": {"electrons_per_atom": 0.3, "centre_eV": -6.52, "lower_mark_eV": -8.1, "upper_mark_eV": -3.1}, "Cl 3p": {"electrons_per_atom": 5.6, "centre_eV": -1.91, "lower_mark_eV": -3.9, "upper_mark_eV": -0.9}}, "shares_within_0.3_eV_of_the_valence_band_top_percent": {"O 2p": 61, "Cu 3d": 35, "Cl 3p": 2, "the rest": 2}, "shares_within_0.3_eV_of_the_conduction_band_bottom_percent": {"Cu 3d": 73, "O 2p": 19, "Cl 3p": 1, "H 1s": 1, "the rest": 6}, "shares_of_the_highest_filled_state_percent": {"O 2p": 65, "Cu 3d": 33, "Cl 3p": 1, "the rest": 1}, "shares_of_the_lowest_empty_state_percent": {"Cu 3d": 76, "O 2p": 15, "H 1s": 1, "Cl 3p": 1, "the rest": 8}}, "structure": {"cell": {"a": 10.039, "b": 6.828, "c": 6.154, "beta": 116.59}, "sites": [["Cu", "2a", 0, 0, 0], ["Cu", "2c", 0, 0, 0.5], ["Cu", "4e", 0.25, 0.25, 0], ["O", "4i", 0.2187, 0, 0.1467], ["O", "8j", 0.0458, 0.1939, 0.7611], ["H", "4i", 0.264, 0, 0.3243], ["H", "8j", 0.0224, 0.3049, 0.2832], ["Cl", "4i", 0.3101, 0, 0.6956]], "relaxed_in": "r²SCAN+U (U = 3 eV on Cu)", "starting_structure": "a calculated one from the Materials Project"}, "ground_state": {"method": "r²SCAN+U", "program": "our DFT code", "energy_above_hull_meV_per_atom": 0, "magnetic_order": "ferrimagnetic"}, "notes_on_the_results": {"notes": ["The remaining notes are on the crystal's structure and ground state.", "Its opposed Cu moments are equal, as in an antiferromagnet, and it counts as ferrimagnetic only because no symmetry relates their sites.", "In rougher runs, whose k-points may differ, another magnetic order lies only 1.8 meV per Cu above the one that is given, and has a gap in r²SCAN+U that is about 0.3 eV wider.", "The electrons with a U may settle in several states, and this is the lowest that a search found in this cell."]}, "run_times": {"this_property": ["Our DFT code, r²SCAN+U single point with density of states (18 atoms, 5×5×5 k-mesh, 10×10×10 k-mesh for the density of states, spin-polarised): 54 s on 16 vCPUs (AMD EPYC)."]}}